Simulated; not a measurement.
{"formula": "Fe2Co5Ge", "space_group": "Pbam", "property": "Bader charges", "method": {"name": "r²SCAN, with Bader's analysis of the density", "program": "our DFT code", "known_error": "In our tests on over 100 crystals, our DFT code's and VASP's mean charges of an element differed by 0.01 e in the median, and by about 0.3 e at most, in perchlorates, where our DFT code's match a calculation with all the electrons."}, "notes": ["Sites are numbered by element in the order of the structure's list, and are given only where an element's atoms differ by 0.05 e or more.", "A Bader charge is not an oxidation state: in a salt it's usually smaller, and in an alloy it also counts how the atoms share the space.", "Our own script averages the atoms' charges, and gives any maximum of the density on a bond between two like atoms of a non-metal or metalloid to those atoms.", "Electrons between the atoms, as in an electride, count as an atom's unless the density has a maximum there.", "The remaining notes are on the crystal's structure and ground state.", "r²SCAN puts the magnetic metals Cr, Fe and Co too low in energy beside many of their compounds, so one that has been made can seem unstable, most of all where that element is among its competing phases.", "r²SCAN can give a metal moments that are too large, or that the real one lacks, and can choose the wrong order."], "values": {"mean_charges_e": {"Fe": 0.35, "Co": -0.12, "Ge": -0.09}, "charges_of_unlike_sites_e": {"Co1": -0.16, "Co2": -0.17, "Co3": -0.06}, "mean_basin_volumes_Å3": {"Fe": 10.6, "Co": 11.4, "Ge": 13.1}}, "structure": {"cell": {"a": 4.864, "b": 9.558, "c": 3.916}, "sites": [["Fe", "4g", 0.1686, 0.128, 0], ["Co", "2b", 0, 0, 0.5], ["Co", "4g", 0.1781, 0.3814, 0], ["Co", "4h", 0.1338, 0.7494, 0.5], ["Ge", "2d", 0, 0.5, 0.5]], "relaxed_in": "r²SCAN", "starting_structure": "a calculated one from the Alexandria database"}, "ground_state": {"method": "r²SCAN", "program": "our DFT code", "energy_above_hull_meV_per_atom": 97, "magnetic_order": "ferromagnetic"}, "run_times": {"this_property": ["Our DFT code, r²SCAN single point with Bader charges (16 atoms, 480 k-points, spin-polarised): 74 s on 16 vCPUs (AMD EPYC)."]}}